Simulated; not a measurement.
{"material": "amorphous SiO₂/largely crystalline HfO₂ with an oxide layer of 75% Ba and 25% V", "family": "dipole layers between amorphous silica and largely crystalline hafnia", "design": {"dopant": "V", "codopant": "Ba", "share": 75}, "added_cations_1e14_per_cm2": {"Ba": 5.44, "V": 1.81}, "method": "Learned potentials made this structure. NEP89 quenched the two films, and PET-MAD relaxed them, and then, with every mass set to 25 u, melted the middle of the stack at 5000 K, held it at 3200 K for 4.5 ps, cooled it to 1400 K in 9 ps and then to 100 K, and relaxed it. r²SCAN at 500 eV (PAW, Γ point, dipole correction) then relaxed it for up to 12 steps, towards 0.12 eV/Å. Atoms tagged 0 stayed where the potentials put them, and those tagged 2 moved as one body. The undoped stacks' and crystalline oxides' values were calculated beforehand in the DFT code, with the same PAW files. A threshold shift is the vacuum step of a blank, which is the same stack with a layer of HfO₂, less this stack's.", "check_against_measurements": "This method missed its check: for six elements, differences between mean shifts were 0.32 V off, where 0.25 was allowed and predicting no change gives 0.44. That supports a large change's direction, and not its size. The other quantities are unchecked. No measured shift was compared for Ba. No measured shift was compared for V.", "limits": "There is no silicon channel, gate metal or fixed charge, and the layer was put at the interface by hand. The potentials have no explicit long-range electrostatics. PET-MAD's energies favour large dipoles more than r²SCAN's do, so it probably exaggerates differences between layers. The slab's free faces can set its gap. The melt's height is fixed by an assumed volume for each oxide, which the added thickness mostly repeats.", "note": "This is one small glass. Its step scatters from glass to glass by 0.6 to 1.2 V, depending on the layer, so only the mean of many is a prediction. A state's shares are as the DFT code divides it among the atoms, and another division would give other shares.", "zero_of_the_shifts": "The blank only adds HfO₂ to HfO₂, which should shift nothing, yet its vacuum step lies 0.26 ± 0.05 V from that of the stack with no layer, for an unknown cause. So the zero of these shifts is unsure by about that much, and those from the blank were mostly more negative than the measured ones.", "threshold_shift_of_all_cells_V": {"mean": -1.229, "standard_error": 0.091, "cells": 128, "mean_from_the_stack_with_no_layer": -0.965}, "r2SCAN": {"vacuum_step_hafnia_less_silica_eV": -0.497, "slab_gap_eV": 2.35, "highest_filled_state_shares": {"Si": 0.0, "O": 0.95, "Hf": 0.05, "Ba": 0.0, "V": 0.0}, "lowest_empty_state_shares": {"Si": 0.02, "O": 0.27, "Hf": 0.0, "Ba": 0.01, "V": 0.7}, "threshold_shift_V": -1.119, "largest_force_left_eV_per_angstrom": 0.137, "dopants": {"Ba": {"effective_coordination_number": 5.53, "oxygen_bond_angstrom": 2.711, "share_of_its_oxygens_on_Si": 0.38, "share_of_its_oxygens_on_Hf": 0.46}, "V": {"effective_coordination_number": 3.82, "oxygen_bond_angstrom": 1.699, "share_of_its_oxygens_on_Si": 0.25, "share_of_its_oxygens_on_Hf": 0.25}}, "Si_O_Si_bridges": 45, "oxygens_on_one_Si": 6, "O_O_bonds": 0}, "structure_from_the_learned_potentials": {"cell_angstrom": [10.5, 10.5, 30.0], "elements": "Si O Si O O O O O O Si O O O O Si Si O Si O Si O O O O Si O Si Si O O Si O O Si Si Si O O O Si O Si O O O Si Si Si Si O O O O O O O O O O O Si Si O O Si O O Si O O O O Hf O O O O O O O O O O O Hf Hf Hf O Hf O O O O O Hf Hf O O Hf O Hf O O O Hf O O O O Hf Hf O O Hf O O O O Hf Hf O O Hf Hf O O Hf O O Hf O O O Hf Hf O O O Hf O Hf O Hf O O O Ba O O O O V O O V O Ba Ba O O Ba Ba Ba", "tags": "1110101011001010111000011000011000001001101011011110011011100010000111001111212221121112122211122121222212112221222121112112111221111221122122221111111111111111111", "positions_angstrom": [[4.855, 9.493, 11.741], [10.205, 1.34, 10.465], [1.409, 8.673, 10.912], [9.895, 1.526, 6.331], [2.556, 0.607, 14.17], [2.95, 8.216, 5.609], [4.107, 8.549, 12.774], [3.954, 6.67, 9.034], [0.363, 1.517, 13.033], [9.598, 1.452, 11.971], [7.539, 0.433, 5.563], [5.524, 9.154, 5.534], [1.273, 4.9, 12.371], [8.316, 4.594, 7.975], [7.76, 9.562, 11.627], [4.426, 3.384, 8.857], [3.557, 2.719, 12.72], [7.208, 4.628, 9.168], [2.132, 2.137, 10.626], [0.412, 2.685, 6.874], [1.203, 8.597, 7.52], [1.874, 0.763, 8.499], [1.94, 2.366, 6.458], [7.341, 6.132, 9.859], [8.298, 6.434, 11.147], [10.326, 4.081, 6.309], [7.068, 9.426, 6.004], [8.041, 10.284, 8.604], [0.317, 2.795, 8.503], [5.184, 8.719, 10.322], [1.168, 0.123, 13.415], [9.375, 7.399, 7.555], [2.1, 6.208, 7.104], [9.219, 7.242, 5.937], [4.06, 9.236, 6.264], [2.875, 1.327, 7.309], [8.857, 0.043, 12.311], [3.12, 4.274, 8.529], [8.546, 5.795, 5.612], [7.444, 3.825, 12.101], [8.429, 6.449, 16.434], [1.636, 7.568, 6.331], [8.205, 7.99, 11.632], [5.764, 4.244, 8.504], [7.427, 3.653, 10.45], [3.618, 1.979, 11.276], [8.265, 1.59, 6.44], [4.056, 8.276, 9.263], [0.888, 5.902, 11.211], [4.585, 2.912, 10.386], [7.632, 10.109, 10.116], [0.289, 7.352, 5.404], [3.415, 0.221, 6.265], [9.822, 6.037, 10.835], [2.692, 8.801, 9.968], [9.588, 9.929, 8.268], [7.96, 5.412, 12.376], [4.138, 0.455, 11.434], [6.346, 9.818, 12.352], [7.849, 1.303, 8.018], [10.303, 8.498, 8.318], [2.657, 5.803, 8.578], [1.554, 5.85, 9.737], [7.112, 9.356, 7.636], [8.732, 4.411, 6.431], [4.313, 8.902, 7.815], [8.168, 8.371, 5.403], [1.001, 1.735, 9.534], [1.341, 9.908, 11.954], [0.142, 8.438, 9.913], [4.19, 2.051, 7.954], [7.878, 3.098, 5.938], [3.982, 9.737, 19.196], [6.187, 3.675, 13.015], [0.629, 5.415, 20.96], [0.239, 8.127, 16.77], [0.66, 4.115, 24.596], [4.242, 5.836, 20.871], [4.161, 4.116, 24.596], [0.661, 9.364, 24.597], [9.413, 1.706, 22.587], [2.473, 3.363, 18.881], [4.155, 0.569, 20.9], [7.661, 9.363, 24.596], [7.339, 9.623, 18.89], [2.224, 6.785, 20.397], [6.15, 6.761, 20.33], [4.162, 9.364, 24.596], [2.104, 7.193, 17.099], [5.912, 9.681, 22.777], [5.91, 1.708, 22.587], [9.412, 9.681, 22.776], [2.935, 5.97, 18.599], [2.582, 0.668, 18.846], [4.228, 4.421, 19.288], [2.41, 8.214, 24.167], [4.158, 6.924, 24.534], [0.732, 5.547, 16.86], [9.412, 2.964, 24.169], [2.796, 3.287, 15.266], [4.162, 5.549, 23.066], [7.663, 4.115, 24.597], [7.664, 6.922, 24.537], [4.163, 1.674, 24.543], [9.303, 4.424, 20.567], [2.411, 4.433, 22.778], [9.396, 4.992, 18.649], [5.724, 8.585, 19.748], [9.412, 4.428, 22.774], [5.912, 2.964, 24.17], [9.412, 8.213, 24.168], [3.024, 8.52, 20.357], [0.661, 6.922, 24.541], [4.163, 0.302, 23.071], [2.406, 6.96, 22.583], [5.806, 5.698, 18.737], [0.662, 1.673, 24.542], [4.178, 3.056, 20.786], [0.706, 3.95, 18.052], [9.671, 6.989, 18.077], [2.413, 1.711, 22.588], [5.641, 3.096, 18.733], [9.375, 1.249, 20.383], [2.411, 2.966, 24.171], [0.722, 0.625, 20.957], [7.546, 0.316, 20.858], [2.435, 1.841, 20.404], [5.913, 4.432, 22.778], [5.912, 6.957, 22.585], [5.892, 1.854, 20.339], [7.7, 5.595, 20.969], [2.668, 7.025, 15.264], [7.974, 2.843, 20.358], [7.663, 0.299, 23.069], [0.661, 5.551, 23.067], [0.066, 2.893, 19.848], [3.243, 8.868, 17.474], [7.662, 1.672, 24.539], [0.663, 0.301, 23.07], [8.191, 7.774, 19.19], [7.664, 5.548, 23.067], [9.415, 6.957, 22.585], [5.911, 8.214, 24.166], [2.413, 9.685, 22.779], [0.022, 2.722, 16.787], [0.414, 9.799, 14.516], [0.706, 0.16, 17.086], [7.834, 8.267, 14.496], [1.384, 7.356, 11.864], [9.062, 0.226, 18.692], [8.748, 2.773, 12.416], [3.549, 2.103, 14.378], [0.813, 7.391, 19.122], [5.802, 6.799, 15.494], [7.226, 7.618, 15.871], [5.766, 0.455, 18.82], [4.515, 9.311, 15.207], [0.317, 3.78, 14.415], [4.914, 1.57, 15.095], [6.935, 8.985, 16.977], [7.159, 4.153, 17.102], [10.344, 7.46, 14.296], [4.077, 5.818, 13.434]]}, "structure_after_r2SCAN": {"cell_angstrom": [10.5, 10.5, 30.0], "elements": "Si O Si O O O O O O Si O O O O Si Si O Si O Si O O O O Si O Si Si O O Si O O Si Si Si O O O Si O Si O O O Si Si Si Si O O O O O O O O O O O Si Si O O Si O O Si O O O O Hf O O O O O O O O O O O Hf Hf Hf O Hf O O O O O Hf Hf O O Hf O Hf O O O Hf O O O O Hf Hf O O Hf O O O O Hf Hf O O Hf Hf O O Hf O O Hf O O O Hf Hf O O O Hf O Hf O Hf O O O Ba O O O O V O O V O Ba Ba O O Ba Ba Ba", "tags": "1110101011001010111000011000011000001001101011011110011011100010000111001111212221121112122211122121222212112221222121112112111221111221122122221111111111111111111", "positions_angstrom": [[4.785, 9.479, 11.791], [10.226, 1.234, 10.461], [1.397, 8.57, 10.888], [9.895, 1.526, 6.331], [2.521, 0.482, 14.183], [2.95, 8.216, 5.609], [3.968, 8.577, 12.8], [3.954, 6.67, 9.034], [0.312, 1.239, 13.088], [9.612, 1.296, 11.973], [7.539, 0.433, 5.563], [5.524, 9.154, 5.534], [1.114, 4.695, 12.142], [8.316, 4.594, 7.975], [7.679, 9.492, 11.6], [4.426, 3.384, 8.857], [3.493, 2.662, 12.763], [7.208, 4.576, 9.162], [2.11, 2.133, 10.628], [0.412, 2.685, 6.874], [1.203, 8.597, 7.52], [1.874, 0.763, 8.499], [1.94, 2.366, 6.458], [7.224, 6.072, 9.852], [8.2, 6.362, 11.112], [10.326, 4.081, 6.309], [7.068, 9.426, 6.004], [8.041, 10.284, 8.604], [0.317, 2.795, 8.503], [5.126, 8.711, 10.36], [1.176, -0.122, 13.427], [9.375, 7.399, 7.555], [2.1, 6.208, 7.104], [9.219, 7.242, 5.937], [4.06, 9.236, 6.264], [2.875, 1.327, 7.309], [8.822, -0.091, 12.289], [3.12, 4.274, 8.529], [8.546, 5.795, 5.612], [7.497, 3.682, 12.075], [7.677, 5.625, 16.058], [1.636, 7.568, 6.331], [8.103, 7.914, 11.588], [5.764, 4.244, 8.504], [7.457, 3.576, 10.413], [3.586, 1.968, 11.285], [8.265, 1.59, 6.44], [4.044, 8.276, 9.26], [0.773, 5.795, 11.079], [4.541, 2.937, 10.405], [7.59, 10.079, 10.1], [0.289, 7.352, 5.404], [3.415, 0.221, 6.265], [9.723, 6.036, 10.723], [2.646, 8.744, 9.914], [9.588, 9.929, 8.268], [7.948, 5.3, 12.328], [4.114, 0.453, 11.429], [6.294, 9.775, 12.354], [7.849, 1.303, 8.018], [10.303, 8.498, 8.318], [2.657, 5.803, 8.578], [1.467, 5.84, 9.627], [7.112, 9.356, 7.636], [8.732, 4.411, 6.431], [4.313, 8.902, 7.815], [8.168, 8.371, 5.403], [0.988, 1.716, 9.535], [1.365, 9.799, 11.915], [0.107, 8.402, 9.911], [4.19, 2.051, 7.954], [7.878, 3.098, 5.938], [3.307, 8.461, 18.988], [6.269, 3.421, 13.0], [-0.202, 4.127, 20.637], [-0.314, 7.224, 16.517], [-0.169, 2.816, 24.314], [3.385, 4.508, 20.59], [3.333, 2.816, 24.314], [-0.168, 8.065, 24.315], [8.584, 0.407, 22.305], [1.669, 2.05, 18.791], [3.38, -0.726, 20.66], [6.832, 8.064, 24.314], [6.655, 8.454, 18.735], [1.396, 5.497, 20.135], [5.214, 5.519, 20.088], [3.334, 8.064, 24.314], [1.419, 6.163, 16.861], [5.083, 8.382, 22.495], [5.081, 0.409, 22.305], [8.584, 8.381, 22.494], [1.919, 4.544, 18.297], [1.883, -0.643, 18.582], [3.434, 3.117, 18.993], [1.582, 6.914, 23.885], [3.329, 5.624, 24.252], [-0.103, 4.646, 16.678], [8.584, 1.665, 23.887], [3.194, 3.006, 15.444], [3.333, 4.249, 22.784], [6.835, 2.815, 24.315], [6.835, 5.623, 24.255], [3.334, 0.375, 24.262], [8.411, 3.291, 20.193], [1.582, 3.134, 22.496], [8.58, 3.964, 18.327], [5.056, 7.39, 19.558], [8.584, 3.129, 22.492], [5.083, 1.664, 23.888], [8.584, 6.914, 23.886], [2.42, 7.117, 20.071], [-0.167, 5.623, 24.259], [3.334, -0.998, 22.789], [1.577, 5.66, 22.301], [4.838, 4.593, 18.41], [-0.166, 0.374, 24.26], [3.484, 1.773, 20.509], [0.083, 3.029, 17.936], [8.986, 5.941, 17.712], [1.585, 0.412, 22.307], [4.936, 1.93, 18.422], [8.589, 0.13, 20.128], [1.583, 1.666, 23.889], [-0.072, -0.534, 20.648], [6.778, -0.911, 20.585], [1.739, 0.507, 20.172], [5.084, 3.132, 22.497], [5.084, 5.658, 22.303], [5.176, 0.668, 20.043], [6.797, 4.396, 20.657], [1.807, 5.832, 14.991], [7.11, 1.656, 20.214], [6.834, -1.001, 22.787], [-0.168, 4.251, 22.785], [-0.927, 1.748, 19.358], [2.778, 7.63, 17.194], [6.833, 0.373, 24.257], [-0.166, -0.998, 22.788], [7.512, 6.654, 18.859], [6.835, 4.249, 22.785], [8.586, 5.657, 22.303], [5.083, 6.914, 23.885], [1.584, 8.386, 22.498], [-0.067, 1.908, 16.437], [0.551, 9.337, 14.423], [-0.064, -0.653, 16.943], [7.561, 7.794, 14.333], [1.369, 7.203, 11.783], [8.314, -0.895, 18.452], [8.819, 2.66, 12.361], [3.665, 1.856, 14.362], [0.066, 6.281, 18.894], [5.21, 6.457, 14.9], [6.716, 6.962, 15.471], [4.996, -0.757, 18.537], [4.137, 8.999, 15.38], [0.457, 3.501, 14.416], [5.061, 1.192, 14.908], [6.349, 8.14, 16.711], [6.168, 3.348, 16.548], [10.012, 7.09, 13.974], [3.644, 5.594, 13.082]]}, "run_times": ["melt and quench of 2 cells with the learned potential PET-MAD, 64 runs (163 atoms): 2,195 to 5,053 s each on 4 vCPUs (AMD EPYC, Intel Xeon).", "r²SCAN relaxation, 128 runs (163 atoms): 127 to 901 s each on 16 vCPUs (AMD EPYC, Intel Xeon).", "HSE06 single point, 4 runs (163 atoms): 440 to 866 s each on 16 vCPUs (AMD EPYC, Intel Xeon)."]}